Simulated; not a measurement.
{"formula": "ThSb", "space_group": "Pm-3m", "property": "Bader charges", "method": {"name": "r²SCAN+rVV10, with Bader's analysis of the density", "program": "our DFT code", "known_error": "In our tests on over 100 crystals, our DFT code's and VASP's mean charges of an element differed by 0.01 e in the median, and by about 0.3 e at most, in perchlorates, where our DFT code's match a calculation with all the electrons."}, "notes": ["A Bader charge is not an oxidation state: in a salt it's usually smaller, and in an alloy it also counts how the atoms share the space.", "Our own script averages the atoms' charges, and gives any maximum of the density on a bond between two like atoms of a non-metal or metalloid to those atoms.", "Electrons between the atoms, as in an electride, count as an atom's unless the density has a maximum there.", "The values leave out spin–orbit coupling.", "The remaining notes are on the crystal's structure and ground state.", "A real form can lie above another if it is made at high pressure or temperature. DFT can also misrank two forms, as r²SCAN puts rutile above anatase, and hcp Co above bcc."], "caution": "The crystal's structure or ground state is in some doubt; see the notes after the results.", "values": {"mean_charges_e": {"Th": 1.43, "Sb": -1.43}, "mean_basin_volumes_Å3": {"Th": 25.4, "Sb": 32.0}}, "structure": {"cell": {"a": 3.858}, "sites": [["Th", "1a", 0, 0, 0], ["Sb", "1b", 0.5, 0.5, 0.5]], "relaxed_in": "r²SCAN+rVV10", "starting_structure": "a calculated one from the Materials Project"}, "ground_state": {"method": "r²SCAN+rVV10", "program": "our DFT code", "energy_above_hull_meV_per_atom": 137, "magnetic_order": "ferromagnetic", "kind_of_order_is_decided_in_this_method": false}, "notes_on_the_results": {"notes": ["The remaining notes are on the crystal's structure and ground state.", "The crystal lies 137 meV per atom above another structure of this formula, a measured one (COD 9008745) in space group Fm-3m.", "The magnetic order is undecided, since the lowest states are too close to rank with confidence. DFT often gives a metal weak moments that the real one lacks, so this one's may not be real."]}, "run_times": {"this_property": ["Our DFT code, r²SCAN+rVV10 single point with Bader charges (2 atoms, 3,456 k-points, spin-polarised): 33 s on 4 vCPUs (AMD EPYC)."]}}